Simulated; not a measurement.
{"formula": "Ba2Pd6PtP", "space_group": "C2/m", "property": "Bader charges", "method": {"name": "r²SCAN, with Bader's analysis of the density", "program": "our DFT code", "known_error": "In our tests on over 100 crystals, our DFT code's and VASP's mean charges of an element differed by 0.01 e in the median, and by about 0.3 e at most, in perchlorates, where our DFT code's match a calculation with all the electrons."}, "notes": ["Sites are numbered by element in the order of the structure's list, and are given only where an element's atoms differ by 0.05 e or more.", "A Bader charge is not an oxidation state: in a salt it's usually smaller, and in an alloy it also counts how the atoms share the space.", "Our own script averages the atoms' charges, and gives any maximum of the density on a bond between two like atoms of a non-metal or metalloid to those atoms.", "Electrons between the atoms, as in an electride, count as an atom's unless the density has a maximum there.", "The values leave out spin–orbit coupling."], "values": {"mean_charges_e": {"Ba": 1.33, "Pd": -0.32, "Pt": -0.77, "P": 0.01}, "charges_of_unlike_sites_e": {"Pd1": -0.25, "Pd2": -0.35}, "mean_basin_volumes_Å3": {"Ba": 25.7, "Pd": 20.3, "Pt": 25.0, "P": 14.5}}, "structure": {"cell": {"a": 11.535, "b": 5.62, "c": 8.186, "beta": 126.81}, "sites": [["Ba", "4i", 0.2783, 0, 0.8309], ["Pd", "4i", 0.2543, 0, 0.3768], ["Pd", "8j", 0.0241, 0.2441, 0.3031], ["Pt", "2a", 0, 0, 0], ["P", "2d", 0, 0.5, 0.5]], "relaxed_in": "r²SCAN", "starting_structure": "a calculated one from the Alexandria database"}, "ground_state": {"method": "r²SCAN", "program": "our DFT code", "energy_above_hull_meV_per_atom": 41, "magnetic_order": "none"}, "run_times": {"this_property": ["Our DFT code, r²SCAN single point with Bader charges (10 atoms, 420 k-points): 19 s on 16 vCPUs (AMD EPYC)."]}}